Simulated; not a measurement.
{"formula": "Sr2PdIn3", "space_group": "P6_3/mmc", "property": "plasma frequency and Fermi velocity", "method": {"name": "r²SCAN", "program": "The DFT code and BoltzTraP2 26.3.1", "known_error": "In our tests on 28 metals, its plasma frequencies missed the measured ones by 13% in the median and were mostly too high, most of all in the magnets Fe and FeSn, at 1.7 and 2.6 times the measured."}, "notes": ["BoltzTraP2 interpolated the bands from 1001 irreducible k-points. The sums over the Fermi surface are at 300 K, without spin–orbit coupling. The plasma frequency is Drude's, unscreened. All electrons are taken to have one mean free path λ, which isn't calculated. Correlations that make electrons heavier are left out."], "caution": "The crystal's structure or ground state is in some doubt; see the notes after the results.", "values": {"plasma_frequency_eV": 3.92, "rms_fermi_velocity_1e5_m_per_s": 6.05, "resistivity_times_mean_free_path_1e-16_ohm_m2": 20.5, "lowest_plasma_frequency_eV": 3.44, "highest_plasma_frequency_eV": 4.14, "resistivity_times_mean_free_path_along_best_axis_1e-16_ohm_m2": 19.0, "resistivity_times_mean_free_path_along_worst_axis_1e-16_ohm_m2": 24.5}, "structure": {"cell": {"a": 6.181, "c": 9.466}, "sites": [["Sr", "4f", "1/3", "2/3", 0.0565], ["Pd", "2a", 0, 0, 0], ["In", "6h", 0.8384, 0.6768, 0.25]], "relaxed_in": "r²SCAN", "starting_structure": "a calculated one from the Alexandria database"}, "ground_state": {"method": "r²SCAN", "program": "dft", "energy_above_hull_meV_per_atom": 68, "magnetic_order": "none"}, "notes_on_the_results": {"notes": ["The plasma frequency is 4.14 eV in the ab plane and 3.44 along c, with a root mean square of 3.92. On their own k-mesh, these sums have 0.42 states per eV and atom at the Fermi level.", "The resistivity times λ is 19.0 × 10⁻¹⁶ Ω m² in the ab plane and 24.5 along c, with a harmonic mean of 20.5.", "The remaining notes are on the crystal's structure and ground state.", "Another structure of this formula, one from Alexandria in space group Cm, lies 45 meV per atom below the crystal."]}, "run_times": {"this_property": ["r²SCAN single point with band energies (12 atoms, 245 k-points, bands at 30 k-points): 28 s on 4 vCPUs (Intel Xeon).", "r²SCAN single point with band energies, 8 runs (12 atoms, 245 k-points): from 13 s (bands at 64 k-points) to 48 s (bands at 320 k-points) on 16 vCPUs, summing to 4.4 min.", "BoltzTraP2, band interpolation and Boltzmann transport, 5 runs (12 atoms): from 4 s (6 bands, 30 irreducible k-points) to 10 s (8 bands, 1,001 irreducible k-points) on 4 vCPUs (AMD EPYC), summing to 27 s.", "Together these used 74 vCPU-minutes."]}}